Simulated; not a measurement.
{"formula": "ScZr2NiCu2Ga3", "space_group": "Amm2", "property": "optical response and colour of a metal", "method": {"name": "r²SCAN", "program": "dft", "known_error": "In our tests on 21 metals, its reflectance near 633 nm missed the measured one by 4 percentage points in the median, but by 19 to 28 in copper, TiN and AuAl₂, and in an earlier test by 38 in VN."}, "notes": ["The spectrum is that of independent particles, without local fields or spin–orbit coupling. The free electrons' damping isn't calculated, but taken as 0.1 eV. The transitions between bands are smeared by 0.1 eV, and their lifetimes, which would smooth peaks and dips, are left out.", "A reflectance is a flat surface's at normal incidence, and the colour is that of its mirror reflection in daylight. They and ε are means over polarisations. The film is free-standing and has that mean ε, and the sunlight is AM1.5G. The sphere is far smaller than the wavelength, and a value for a range is a mean over photon energy.", "r²SCAN puts the filled d bands of Cu too high, so any transitions from them begin too low, in a true metal by some tenths of an eV.", "The lowest plasmon is taken as the first energy at which ε₁ rises through zero with an ε₂ under 2, or under 5 if that zero is sharp. The strongest peak of energy loss can lie far higher. Over 8 eV ε₁ often grazes zero, so the plasmon can be many eV wide, and another zero could have counted. Its energy hasn't been tested against measurement."], "values": {"unscreened_plasma_energy_of_free_electrons_eV": 2.9, "least_unscreened_plasma_energy_over_polarisations_eV": 2.19, "polarisation_of_plasmon_and_onset": "along a", "lowest_plasmon_eV": 15.25, "interband_onset_eV": null, "reflectance_percent": {"450 nm": 51, "550 nm": 50, "633 nm": 51, "650 nm": 51}, "permittivity_at_633_nm": {"ε1": 3.1, "ε2": 20}, "interband_ε2": {"0.5 eV": 63, "0.75 eV": 36, "1 eV": 26, "1.25 eV": 27, "1.5 eV": 27, "2 eV": 20, "3 eV": 14, "5 eV": 11}, "colour_CIELAB": {"L*": 76, "a*": 1, "b*": -1, "C*": 1}, "sunlight_absorbed_by_an_opaque_piece_percent": 45, "daylight_through_a_10_nm_film_percent": 23, "width_of_hyperbolic_range_eV": 0.0, "absorption_of_a_small_sphere_in_water_um2_per_um3": {"400 to 700 nm": 14, "700 to 1350 nm": 5.3}, "mean_interband_ε2_from_800_to_2500_nm": 33}, "structure": {"cell": {"a": 3.864, "b": 11.283, "c": 6.582}, "sites": [["Sc", "2a", 0, 0, 0], ["Zr", "4d", 0, 0.2042, 0.3872], ["Ni", "2a", 0, 0, 0.5941], ["Cu", "4e", 0.5, 0.1663, 0.0931], ["Ga", "2b", 0.5, 0, 0.3474], ["Ga", "4e", 0.5, 0.1234, 0.7168]], "relaxed_in": "r²SCAN", "starting_structure": "a calculated one from the Open Quantum Materials Database"}, "ground_state": {"method": "r²SCAN", "program": "dft", "energy_above_hull_meV_per_atom": 23, "magnetic_order": "none"}, "notes_on_the_results": {"notes": ["The free electrons' plasma energy is 2.90 eV (3.9 along a, 2.2 along b and 2.3 along c). The plasmon is given for light polarised along a, where the crystal conducts best. That polarisation's ε₁ first rises through zero at 1.25 eV, but with an ε₂ of 14 that is too damped to count as a plasmon. The lowest zero that is sharp, or has little loss, is the plasmon at 15.25 eV.", "For light polarised along a, the ε₂ of the transitions between bands is already over 1 at 0.3 eV, the lowest energy that is looked at, so no onset is given. A clear window, in which it stays under 1 just above the plasmon, is looked for only where the plasmon lies under 5 eV.", "At 633 nm, depending on the polarisation, it reflects 47% along a, 54% along b and 52% along c, a contrast of 7 points.", "The absorption of a small sphere of it in water has no strong, clear peak between 0.5 and 5 eV, but rises to 49 μm² per μm³ by 5 eV. The sphere's plasmon needs ε₁ near −3.5 and a small ε₂.", "From 2.62 eV to 4.46 eV, ε₁ is negative for one polarisation and positive for another, and that is the widest of several such stretches. But to count as hyperbolic it has to be larger in size than ε₂ in both, and no such range is 0.05 eV wide. Within that stretch it comes nearest at 2.84 eV, where ε is 3.1 + 13i along a, −1.1 + 16i along b and −3.9 + 16i along c."]}, "run_times": {"this_property": ["r²SCAN single point with independent-particle optics (9 atoms, 420 k-points, 210-point k-mesh for the optics, 130 bands, k·p interpolation between the k-points): 2.1 min on 4 vCPUs (AMD EPYC)."]}}